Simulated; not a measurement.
{"formula": "Rb2LuCuCl6", "space_group": "Fm-3m", "property": "effective masses", "method": {"name": "r²SCAN+rVV10 without spin–orbit coupling or phonons, as the bare bands' conductivity masses, averaged over each edge's carriers at 300 K", "program": "The DFT code and BoltzTraP2 26.3.1", "known_error": "In our tests against HSE06 with spin–orbit coupling, r²SCAN's mean masses were 8% off for the electrons of 12 semiconductors and 13% off for the holes of nine, which were mostly too light."}, "notes": ["The distance to the next band is the least at one k-point, among the states within 0.1 eV of the edge.", "Spin–orbit coupling splits a degenerate valence top, and in our tests on nine cubic crystals made the holes' density-of-states mass 1.8 times lighter.", "The remaining notes are on the crystal's structure and ground state.", "r²SCAN binds monovalent Cu in halides too weakly against divalent Cu and the metal, by 0.3 to 0.5 eV for each Cu atom in our tests against measurement. So it makes the real CuCl, CuBr and CuI unstable, and halides with less Cu too stable.", "r²SCAN+rVV10 puts Cu's and Ag's filled d levels too high, so such a compound's gap is typically 1 to 2 eV too narrow, and can close."], "structure": {"cell": {"a": 10.121}, "sites": [["Rb", "8c", 0.25, 0.25, 0.25], ["Lu", "4a", 0, 0, 0], ["Cu", "4b", 0.5, 0.5, 0.5], ["Cl", "24e", 0.2531, 0, 0]], "relaxed_in": "r²SCAN+rVV10", "starting_structure": "a calculated one from the Materials Project"}, "values": {"electron_mass_mₑ": 0.36, "electron_density_of_states_mass_mₑ": 0.35, "effective_density_of_conduction_states_at_300_K_per_cm3": 5.2e+18, "conduction_bottom_at": "Γ", "distance_to_the_next_conduction_band_eV": 0.18, "hole_mass_mₑ": 2.4, "hole_density_of_states_mass_mₑ": 14, "effective_density_of_valence_states_at_300_K_per_cm3": 1.3e+21, "valence_top_at": "L", "distance_to_the_next_valence_band_eV": 0.0}, "ground_state": {"method": "r²SCAN+rVV10", "program": "dft", "energy_above_hull_meV_per_atom": 24, "magnetic_order": "none"}, "notes_on_the_results": {"notes": ["Two bands meet at the valence top, to within 5 meV."]}, "run_times": {"this_property": ["r²SCAN+rVV10 single point with band energies, 3 runs (10 atoms, 4×4×4 k-mesh): from 7 s (bands at 1 k-point) to 12 s (bands at 16 k-points) on 4 vCPUs (Intel Xeon), summing to 29 s.", "r²SCAN+rVV10 single point with band energies, 4 runs (10 atoms, 4×4×4 k-mesh): from 8 s (bands at 92 k-points) to 22 s (bands at 320 k-points) on 16 vCPUs, summing to 51 s.", "BoltzTraP2, band interpolation and Boltzmann transport (10 atoms, 6 bands, 314 irreducible k-points): 12 s on 4 vCPUs (Intel Xeon).", "Together these used 16 vCPU-minutes."]}}